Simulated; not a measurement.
{"formula": "Cs2AcBiSe4", "space_group": "P2/m", "property": "band gap", "method": {"name": "HSE06, without phonons or spin–orbit coupling, but for the values that name the coupling", "program": "dft", "known_error": "In our tests on 56 compounds of Tl, Pb or Bi, HSE06 without spin–orbit coupling missed the measured gap by 0.5 eV on average, and was usually too wide."}, "notes": ["The change that spin–orbit coupling makes to the gap is from HSE06 made self-consistent with it.", "In our tests on 16 gaps under 4 eV, HSE06 with the coupling was 0.2 eV narrower than measured on average, and it can be 1 eV narrower in an ionic crystal.", "Coordinates of k are in the reciprocal axes of the conventional cell."], "structure": {"cell": {"a": 7.698, "b": 4.462, "c": 8.745, "beta": 107.14}, "sites": [["Cs", "1a", 0, 0, 0], ["Cs", "1e", 0.5, 0.5, 0], ["Bi", "1f", 0, 0.5, 0.5], ["Ac", "1g", 0.5, 0, 0.5], ["Se", "2m", 0.2212, 0, 0.6947], ["Se", "2n", 0.2563, 0.5, 0.3011]], "relaxed_in": "r²SCAN+rVV10", "starting_structure": "a calculated one from the Alexandria database"}, "values": {"band_gap_eV": 2.26, "gap_type": "indirect", "valence_top_at": "zone-boundary point k = (0, 0.5, 0.5)", "conduction_bottom_at": "zone-boundary point k = (0, 0, 0.5)", "least_direct_gap_eV": 2.55, "least_direct_gap_at": "zone-boundary point k = (0.5, 0, 0)", "band_gap_with_spin_orbit_eV": 1.78, "least_direct_gap_with_spin_orbit_eV": 2.04}, "ground_state": {"method": "r²SCAN+rVV10", "program": "dft", "energy_above_hull_meV_per_atom": 11, "band_gap_eV": 1.97, "band_gap_with_spin_orbit_eV": 1.52, "magnetic_order": "none"}, "run_times": {"this_property": ["HSE06 single point with band energies (8 atoms, 45 k-points, bands at 7 k-points): 31 s on 32 vCPUs (Intel Xeon).", "HSE06 single point with band energies (8 atoms, 18 k-points, bands at 2 k-points): 21 s on 16 vCPUs (Intel Xeon).", "HSE06+SOC single point with band energies (8 atoms, 18 k-points, bands at 2 k-points): 8.8 min on 32 vCPUs (Intel Xeon).", "Together these used 5.1 vCPU-hours."]}}